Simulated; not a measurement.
{"formula": "YOF", "space_group": "Pnma", "property": "band gap under pressure", "method": {"name": "r²SCAN, from cells of slightly less and more volume with the shape and atoms relaxed, at 0 K", "program": "dft", "known_error": "In our tests of r²SCAN on nine mostly stiff crystals without moments, the gap's dE/d ln V was on average 1.0 eV from the measured one and its dE/dP 7 meV per GPa, though a soft crystal's error per GPa can be many times that."}, "notes": ["The remaining notes are on the crystal's structure and ground state.", "The gap in r²SCAN is typically 20 to 30% too narrow, by our tests."], "values": {"gap_slope_with_pressure_meV_per_GPa": 30.7, "gap_slope_with_log_volume_eV": -3.95, "least_direct_gap_slope_with_log_volume_eV": -3.95, "hydrostatic_bulk_modulus_GPa": 129}, "structure": {"cell": {"a": 10.961, "b": 3.697, "c": 4.064}, "sites": [["Y", "4c", 0.1014, 0.25, 0.2467], ["O", "4c", 0.0165, 0.25, 0.7449], ["F", "4c", 0.2736, 0.25, 0.5884]], "relaxed_in": "r²SCAN", "starting_structure": "a calculated one from the Alexandria database"}, "ground_state": {"method": "r²SCAN", "program": "dft", "energy_above_hull_meV_per_atom": 19, "band_gap_eV": 5.62, "magnetic_order": "none"}, "notes_on_the_results": {"notes": ["With 2% less and more volume (steps of 0.02 in ln V), and the shape and atoms relaxed, the pressure changes by +2.66 and −2.50 GPa, which is a bulk modulus of 129 GPa. Each 1% of volume changes a by 0.34%, b by 0.29% and c by 0.37%.", "The r²SCAN gap changes by +81 meV when squeezed and by −77 meV when stretched, so dE/d ln V is −3.95 eV and dE/dP is 30.7 meV per GPa.", "The gap stays direct, so the least direct gap has nearly the same slope.", "The remaining notes are on the crystal's structure and ground state.", "The crystal lies 19 meV per atom above another structure of this formula, a measured one (COD 2106385) in space group R-3m."]}, "run_times": {"this_property": ["r²SCAN relaxation in a fixed cell, 8 runs (12 atoms, 240 k-points): from 5 s (1 step) to 16 s (5 steps) on 16 vCPUs, summing to 77 s.", "r²SCAN single point with band energies, 3 runs (12 atoms, 60 k-points, bands at 47 k-points): 9 s each on 4 vCPUs (AMD EPYC), summing to 27 s.", "Together these used 22 vCPU-minutes."]}}